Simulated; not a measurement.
{"step": "Ir(Me-amd)(CO)2* → Ir(CO)2* + Me-amd*", "covered_by": "Zn*, 25 in the cell, or 15.5 a nm²", "abbreviations": {"Me-amd": "N,N'-dimethylacetamidinate, C4H9N2"}, "face": "Ir(111)", "about": "Part of a network of reactions for the thermal atomic layer deposition of Ir on itself. The slab was cut from the crystal at rev-vdW-DF2's lattice (a = 3.859 Å), and is 11.1 Å thick, with its lowest 67% of atoms held. In rev-vdW-DF2's tests of this slab with Cl, CO and an adatom, a finer k-mesh than the energies' moved an energy of adsorption by up to 0.02 eV (1.0%), a wider cell (where the site was the same) by 0.05 eV (2.3%), and more held layers by 0.06 eV (2.9%), where the percentages are of those energies' mean size.", "method": "Plane-wave PAW DFT in our DFT code. rev-vdW-DF2 made the structures and vibrations, from starts that learned potentials proposed, and r²SCAN+rVV10, optB88-vdW and RPBE are single points on those structures. optB88-vdW is close kin to rev-vdW-DF2, so their agreement shows little. RPBE has no dispersion, so it binds large fragments too weakly, to the slab and to each other. A star marks what is adsorbed. Energies are electronic, with no zero-point energy unless they say so. PET-MAD ran with D3 dispersion. The slab is Ir150, with its lowest 100 atoms held, in a cell of 1.61 nm² by 32.5 Å, with a dipole correction. Its k-mesh is 2×2 shifted for structures and 3×3 shifted for energies, which are extrapolated from a Gaussian smearing of 0.2 eV. Each energy had a search for lower electronic states. rev-vdW-DF2's also tested for a magnet, and the other methods have spin only where it found one. In a bond or a structure the slab's atoms are marked (s) and the layer's (l), and z is from the slab's highest atom under the layer alone. Atoms count as bonded within 1.22 times the sum of their covalent radii plus 0.1 Å, and hollows of different stacking aren't told apart. Wavenumbers are with the slab held still, so by the reduced mass the stretch of a bond to one of its atoms is too low, by up to about half where that atom is much the lighter. The layer is held still too, so the stretch of a heavy atom's bond to one of its light atoms can be several times too low. The layer serves as the surface. Its atoms stay near their places in the lowest arrangement found in which all touch the slab, and none of the slab's moves by over about 1.8 Å. Each energy is taken against that layer alone. Whatever the equation names is added to the whole layer. Whether such a layer would form, or last at a process's temperature, isn't tested here. Each reactant and product is at its lowest found, in a cell of its own with the whole layer.", "the_layer_alone_in_rev-vdW-DF2": {"copies_by_their_bonds": {"Zn to 3 Ir": 25}, "contacts_of_bonding_length_between_copies": {"Zn–Zn": 75}}, "search": "The learned potential PET-MAD began 32 scans, and refined the lowest. DFT tried 2 of its lowest paths, and a lower one may exist. Moves between sites are taken to be faster than the step.", "known_errors": ["Against 15 barriers of small molecules on Ru, Rh, Ir and NiAl, derived from measurements (three are those of functionals that match molecular beams, one of them RPBE), the mean absolute error was 0.41 eV (46% of the mean size) in rev-vdW-DF2, 0.50 (55%) in r²SCAN+rVV10, 0.35 (39%) in optB88-vdW and 0.16 (18%) in RPBE. On average rev-vdW-DF2 put the 7 from the gas 0.56 eV (77%) too low, the 5 splittings on the surface 0.29 eV (31%) too low and the 3 recombinations 0.28 eV (22%) too high. In rev-vdW-DF2, 29 differences between them of over 0.2 eV (0.87 on average) were 58% off, and 86% had the right sign. So rev-vdW-DF2 missed our pass mark (0.2 eV and 25%, with differences under 50% off and 85% right in sign). RPBE met it. Trends between faces are barely tested. No measured case had a halogen, a precursor or a large ligand, or was on Mo or a silicide.", "In all 26 whole reactions that were checked against tabulated enthalpies (of metal halides, carbonyls and RuO₄), all four methods put the way from the gaseous precursor to the film too far uphill, by a mean 1.6 to 1.9 eV a molecule (47% to 57% of the mean size). Their spread doesn't show this error, and how it's shared among the steps is unknown.", "That check is of clean faces. Among spectators only two values were checked, water's binding among O on Ru and CO's barrier to burning among O on Rh (with 0.44 of a layer, against the measured 0.5), and the mean absolute error was 0.18 eV (20% of the mean size) in rev-vdW-DF2, 0.33 (37%) in r²SCAN+rVV10, 0.18 (21%) in optB88-vdW and 0.27 (30%) in RPBE. These are too few for a pass.", "A lower arrangement may exist. A fragment that is no step's reactant has seldom had such a start.", "Of 161 random states and tops on covered faces, a search twice as long from another seed found one lower by over 0.1 eV for 29 (18%), by 1.12 eV at most, and only a higher one for 25. It found one for 1 of the 2 that had none.", "In 14 random cases with no spin in the narrower cells, VASP's r²SCAN+rVV10 gave the saddles' heights over their two ends within 0.008 eV of this program's on average (1.0% of their mean size), and 0.04 eV at worst."], "outcome": "The top is a saddle that was converged on DFT's forces, with a negative curvature along its mode. DFT relaxations from its two sides gave the structures before and after it. Those could stop at 0.05 eV/Å, so either may be a shelf and no true minimum. It's the highest point of a path of several stages, not all of which DFT followed. The reactants are still whole on both sides of this saddle, so it only changes how they're bound. ", "top_above_the_reactants_eV": {"covered": {"rev-vdW-DF2": 0.4, "r²SCAN+rVV10": 0.36, "optB88-vdW": 0.38, "RPBE": 0.42, "range": "0.06 eV, 15% of their mean size (0.04 eV without RPBE)"}, "clean": {"rev-vdW-DF2": 0.31, "r²SCAN+rVV10": 0.24, "optB88-vdW": 0.33, "RPBE": 0.81}}, "top_above_the_free_molecule_eV": {"covered": {"rev-vdW-DF2": -0.9, "r²SCAN+rVV10": -1.41, "optB88-vdW": -1.04, "RPBE": 0.99, "range": "2.40 eV, 221% of their mean size (0.51 eV without RPBE)", "signs": "differ, but only by RPBE's"}, "clean": {"rev-vdW-DF2": -3.08, "r²SCAN+rVV10": -3.71, "optB88-vdW": -3.03, "RPBE": -0.65}}, "rise_of_the_top_from_the_clean_face_eV": {"rev-vdW-DF2": 2.18, "r²SCAN+rVV10": 2.3, "optB88-vdW": 1.99, "RPBE": 1.64, "range": "0.66 eV, 33% of their mean size (0.31 eV without RPBE)", "signs": "agree"}, "rates": {"about": "By transition-state theory, at kT/h over the highest in free energy of the top and the two sides, with no tunnelling, diffusion or count of equivalent paths. Where two fragments meet, a constant is per site, and is to be multiplied by both coverages. The adsorbate's atoms vibrate harmonically on a rigid slab, with imaginary modes and those under 50 cm⁻¹ raised to that, which understates the entropy of what is loosely bound. They leave out the layer's own vibrations and the entropy of its arrangements. The products apart have no energy here, so no rise to them is counted.", "°C": [200, 300, 400], "forward": {"rev-vdW-DF2_zero_point_change_to_the_top_eV": -0.02, "rev-vdW-DF2_prefactor_over_the_top_at_300_°C_per_s": "4.6e+12", "log10_rate_constant_per_s": {"rev-vdW-DF2": [8.6, 9.3, 9.8], "r²SCAN+rVV10": [9.0, 9.7, 10.1], "optB88-vdW": [8.8, 9.5, 10.0], "RPBE": [8.4, 9.2, 9.7], "range": [0.6, 0.5, 0.4], "range_without_RPBE": [0.4, 0.4, 0.3]}}, "from_the_gas": {"about": "Of an ideal gas that is trapped at every collision, and then either leaves or takes this step, on 15 sites a nm².", "collisions_per_site_and_s_at_10_Pa": [4400.0, 4000.0, 3700.0], "log10_chance_per_collision": {"rev-vdW-DF2": [0.0, -0.1, -0.6], "r²SCAN+rVV10": [0.0, 0.0, 0.0], "optB88-vdW": [0.0, 0.0, -0.1], "RPBE": [-18.0, -16.0, -14.6], "range": [18.0, 16.0, 14.6], "range_without_RPBE": [0.0, 0.1, 0.6]}}}, "in_rev-vdW-DF2": {"apart": {"Ir(Me-amd)(CO)2*": "Ir to 2 Zn; N to 1 Zn"}, "along_the_path": {"before": {"eV_against_the_top_on_the_structures_mesh": -0.32, "parting_Ir1–N12_Å": 2.16, "bonded": "Ir to 2 Zn; N to 1 Zn"}, "top": {"eV_against_the_top_on_the_structures_mesh": 0.0, "parting_Ir1–N12_Å": 2.2, "bonded": "Ir to 3 Zn; N to 1 Zn (×2)"}, "after": {"eV_against_the_top_on_the_structures_mesh": -0.6, "parting_Ir1–N12_Å": 2.58, "bonded": "Ir to 3 Zn; N to 1 Zn (×2)"}}, "at_the_top": {"bonds_to_the_slab_Å": {"Ir1–Zn(l)": [2.66, 2.74, 2.83], "N6–Zn(l)": [2.3], "N12–Zn(l)": [2.31]}, "own_bonds_Å": {"C2–N6": 1.46, "N6–C7": 1.33, "C7–C8": 1.5, "Ir1–N12": 2.2, "C7–N12": 1.35, "N12–C13": 1.46, "Ir1–C17": 1.84, "C17–O18": 1.16, "Ir1–C19": 1.89, "C19–O20": 1.16}, "bader_charge_e": -0.54, "bader_charges_e": {"Ir1": 0.31, "C2": 0.32, "N6": -1.11, "C7": 0.97, "C8": 0.01, "N12": -1.14, "C13": 0.32, "C17": 0.9, "O18": -1.13, "C19": 0.93, "O20": -1.11}, "work_function_eV": {"the_layer_alone": 4.69, "with_it": 4.12}, "wavenumbers_cm-1": "102i 30 35 41 60 71 79 85 90 115 116 133 163 212 214 228 278 294 336 374 392 413 463 474 492 527 540 550 566 787 926 995 1018 1072 1087 1106 1124 1140 1335 1353 1375 1402 1403 1419 1430 1437 1444 1450 1471 1944 1985 2897 2904 2941 2961 2964 2990 3004 3006 3050", "structure_Å": "Ir1 0.00 0.00 4.43; C2 2.96 2.17 5.27; H3 2.80 2.05 6.35; H4 4.03 2.34 5.08; H5 2.43 3.09 4.95; N6 2.41 1.05 4.52; C7 2.70 -0.19 4.92; C8 3.83 -0.52 5.85; H9 4.31 -1.47 5.56; H10 4.59 0.27 5.83; H11 3.47 -0.63 6.88; N12 1.87 -1.15 4.46; C13 1.94 -2.47 5.09; H14 2.90 -2.98 4.90; H15 1.79 -2.39 6.18; H16 1.14 -3.10 4.68; C17 -1.28 1.29 4.75; O18 -2.02 2.09 5.15; C19 -0.71 -1.06 5.82; O20 -1.33 -1.69 6.57; Zn(l) -1.36 -1.03 2.29; Zn(l) 1.38 -1.07 2.21; Zn(l) -0.01 1.39 2.17; Zn(l) 2.74 1.37 2.27"}}, "notes": ["In RPBE the reactant lies above the free molecule at this structure, so barriers and rates from that state mean little there."], "run_times": ["a search for a fragment's layers with the learned potential PET-MAD (179 atoms): 5,122 s on 16 vCPUs (AMD EPYC).", "anneals by molecular dynamics, and relaxations with a learned potential, and not DFT (175 atoms): 144 s on one shared H100.", "relaxations with a learned potential, and not DFT (175 atoms): 4 s on one shared H100.", "rev-vdW-DF2 relaxation of a slab in our DFT code, 2 runs (175 atoms): 151 to 372 s each on 16 vCPUs (AMD EPYC, Intel Xeon).", "a run of our DFT code that needed more memory, 3 runs (175 to 195 atoms): 319 to 1,212 s each on 16 vCPUs (AMD EPYC, Intel Xeon).", "rev-vdW-DF2 single point on a slab in our DFT code, with a search for lower electronic states, 2 runs (175 atoms): 772 to 1,021 s each on 32 vCPUs (AMD EPYC).", "a search for a fragment's poses with the learned potential PET-MAD (195 atoms): 3,213 s on 16 vCPUs (Intel Xeon).", "a search for a step's saddles with the learned potential PET-MAD (195 atoms): 4,503 s on 16 vCPUs (Intel Xeon).", "rev-vdW-DF2 search for a saddle and its ends in our DFT code, with the learned potential PET-MAD choosing the steps (195 atoms): 20,988 s on 16 vCPUs (Intel Xeon).", "r²SCAN+rVV10 single point on a slab in our DFT code, with a search for lower electronic states, 2 runs (175 to 195 atoms): 1,300 to 2,621 s each on 16 vCPUs (Intel Xeon).", "optB88-vdW single point on a slab in our DFT code, with a search for lower electronic states, 2 runs (175 to 195 atoms): 425 to 674 s each on 16 vCPUs (Intel Xeon).", "RPBE single point on a slab in our DFT code, with a search for lower electronic states, 2 runs (175 to 195 atoms): 460 to 680 s each on 16 vCPUs (Intel Xeon).", "rev-vdW-DF2 single point on a slab in our DFT code, with a search for lower electronic states (175 atoms): 173 s on 16 vCPUs (Intel Xeon).", "a run of our DFT code that needed more memory (195 atoms): 1,403 s on 32 vCPUs (Intel Xeon).", "rev-vdW-DF2 single point on a slab in our DFT code, with a search for lower electronic states (195 atoms): 705 s on 60 vCPUs (AMD EPYC).", "rev-vdW-DF2 force constants of an adsorbate by finite differences in our DFT code, 4 runs (195 atoms): 2,238 to 4,522 s each on 16 vCPUs (Intel Xeon)."]}